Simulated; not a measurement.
{"formula": "Cr3Mn3Ni16Si7", "space_group": "R3m", "property": "orbital make-up of the electronic states", "method": {"name": "r²SCAN, with Löwdin's projections of the states", "program": "our DFT code", "known_error": "In our tests on 61 crystals, our DFT code and VASP agreed within 0.05 eV on a centre and 1 point on a share nine times in ten, but another choice of orbitals often changes a share by 10 to 60% of itself, and typically moves a centre by 0.1 eV, or by 0.3 for an early metal's d and 0.7 for a metal's p."}, "notes": ["Our DFT code projects the states on free atoms' orbitals, made orthogonal by Löwdin's method, and our own script averages over energy, so counts and shares are approximate.", "A shell's centre is the mean energy of the middle 80% of its filled states, over all its element's atoms, and its marks are the means around their 10% and 90% points. Its count includes its share of the bonds, so a formally empty shell has one too.", "Energies are from the Fermi level, and states are counted down to −12 eV, or −17 for Cr 3d and Si 3p. A shell may have gaps between its marks, so its centre is a mean and needn't be a level. Weight in a distant band can pull a mark far out, and the centre too.", "Densities of states are of both spins, and are converged to about 5%, except beside narrow peaks and in dips. Those at the Fermi level are averaged over about 0.1 eV, so beside a steep edge they take in its tail.", "The rest of the states lies in shells that aren't named, such as most elements' outer s, or in no orbital, as between the atoms. Most metals' empty p shells aren't projected on, so their neighbours' counts and shares take in part of that weight.", "The remaining notes are on the crystal's structure and ground state.", "r²SCAN can give a metal moments that are too large, or that the real one lacks, and can choose the wrong order."], "caution": "The crystal's structure or ground state is in some doubt; see the notes after the results.", "structure": {"cell": {"a": 7.806, "c": 19.119}, "sites": [["Cr", "9b", 0.1282, 0.8718, 0], ["Mn", "9b", 0.2023, 0.7977, 0.5374], ["Ni", "3a", 0, 0, 0.1043], ["Ni", "3a", 0, 0, 0.3172], ["Ni", "3a", 0, 0, 0.5522], ["Ni", "3a", 0, 0, 0.7698], ["Ni", "9b", 0.1087, 0.8913, 0.6571], ["Ni", "9b", 0.157, 0.843, 0.3961], ["Ni", "9b", 0.1769, 0.8231, 0.1411], ["Ni", "9b", 0.2221, 0.7779, 0.8787], ["Si", "3a", 0, 0, 0.4346], ["Si", "9b", 0.1654, 0.8346, 0.269], ["Si", "9b", 0.1674, 0.8326, 0.767]], "relaxed_in": "r²SCAN", "starting_structure": "a calculated one from the Materials Project"}, "values": {"filled_shells": {"Cr 3d": {"electrons_per_atom": 5.0, "centre_eV": -1.97, "lower_mark_eV": -4.4, "upper_mark_eV": -0.6}, "Mn 3d": {"electrons_per_atom": 5.5, "centre_eV": -3.25, "lower_mark_eV": -4.8, "upper_mark_eV": -1.4}, "Ni 3d": {"electrons_per_atom": 8.9, "centre_eV": -2.37, "lower_mark_eV": -4.4, "upper_mark_eV": -1.0}, "Si 3p": {"electrons_per_atom": 3.3, "centre_eV": -4.71, "lower_mark_eV": -6.8, "upper_mark_eV": -1.4}}, "states_at_the_fermi_level_per_eV_per_atom": 0.57, "mean_states_per_eV_per_atom_in_ranges_from_the_fermi_level": {"−1.5 to 0 eV": 1.1, "−0.3 to 0 eV": 0.52, "0 to 0.3 eV": 0.57, "0 to 1.5 eV": 0.46}, "shares_at_the_fermi_level_percent": {"Ni 3d": 56, "Si 3p": 14, "Cr 3d": 11, "Mn 3d": 5, "the rest": 14}, "states_at_the_fermi_level_per_eV_per_atom_of_its_element": {"Cr 3d": 0.62, "Mn 3d": 0.29, "Ni 3d": 0.57, "Si 3p": 0.34}}, "ground_state": {"method": "r²SCAN", "program": "our DFT code", "energy_above_hull_meV_per_atom": 0, "magnetic_order": "ferrimagnetic"}, "notes_on_the_results": {"notes": ["Within 1.5 eV of the Fermi level the density of states, per eV and atom and averaged over about 0.1 eV, is highest (1.94) at the lower end of that range. Within 1.5 eV of the Fermi level it is lowest (0.33) at +0.65 eV.", "The remaining notes are on the crystal's structure and ground state.", "A non-collinear magnetic order, of which none was calculated, is likely to be lower.", "In its magnetic order, a distortion shifts atoms by up to 0.07 Å, which is averaged out in the structure that is given."]}, "run_times": {"this_property": ["Our DFT code, r²SCAN single point with density of states (29 atoms, 6×6×6 k-mesh, 11×11×11 k-mesh for the density of states, spin-polarised): 40 min on 16 vCPUs (Intel Xeon)."]}}